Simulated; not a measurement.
{"formula": "Ti5Co6Al", "space_group": "Immm", "property": "electric field gradients and quadrupole couplings", "method": {"name": "r²SCAN", "program": "dft", "known_error": "In our tests on 74 crystals, none a known magnet or with a U, 83 quadrupole couplings lay typically 10% from the measured ones, but small ones can be far off, and in four salts with nearly degenerate d orbitals Fe's Mössbauer splittings were mostly 1.6 to 3 times too large."}, "notes": ["The gradients are for atoms at rest. Vzz is the tensor's principal value of largest size. A coupling is the size of eQVzz/h, for the isotope's tabulated quadrupole moment Q (Stone, IAEA, INDC(NDS)-0833, 2021). A site's number counts its element's sites in the structure's order.", "The gradients are those of the magnetic state, whose order, uneven filling of the orbitals or slight distortion can give a site a gradient or an asymmetry that the structure's symmetry forbids. Where it makes a site's atoms differ, the largest is given. An NQR line leaves out the hyperfine field of that order, which would split it.", "The remaining notes are on the crystal's structure and ground state.", "r²SCAN puts the magnetic metals Cr, Fe and Co too low in energy beside many of their compounds, so one that has been made can seem unstable, most of all where that element is among its competing phases.", "r²SCAN can give a metal moments that are too large, or that the real one lacks, and can choose the wrong order."], "caution": "Some of these results are doubtful; see the notes after them.", "structure": {"cell": {"a": 4.191, "b": 5.934, "c": 12.574}, "sites": [["Ti", "2a", 0, 0, 0], ["Ti", "4i", 0, 0, 0.3384], ["Ti", "4j", 0.5, 0, 0.1681], ["Co", "4h", 0, 0.2567, 0.5], ["Co", "8l", 0, 0.2472, 0.1686], ["Al", "2d", 0.5, 0, 0.5]], "relaxed_in": "r²SCAN", "starting_structure": "a calculated one from the Alexandria database"}, "values": {"sites": {"Ti1": {"Vzz_1e21_V_per_m2": -1.87, "asymmetry": 0.94, "isotope": "49Ti", "quadrupole_coupling_size_MHz": 11.2, "highest_NQR_line_MHz": 2.16}, "Ti2": {"Vzz_1e21_V_per_m2": 0.91, "asymmetry": 0.92, "isotope": "49Ti", "quadrupole_coupling_size_MHz": 5.43, "highest_NQR_line_MHz": 1.06}, "Ti3": {"Vzz_1e21_V_per_m2": 0.06, "asymmetry": 0.96, "isotope": "49Ti", "quadrupole_coupling_size_MHz": 0.368, "highest_NQR_line_MHz": 0.071}, "Co1": {"Vzz_1e21_V_per_m2": 1.43, "asymmetry": 0.47, "isotope": "59Co", "quadrupole_coupling_size_MHz": 14.5, "highest_NQR_line_MHz": 3.03}, "Co2": {"Vzz_1e21_V_per_m2": -0.83, "asymmetry": 0.26, "isotope": "59Co", "quadrupole_coupling_size_MHz": 8.41, "highest_NQR_line_MHz": 1.79}, "Al": {"Vzz_1e21_V_per_m2": -0.36, "asymmetry": 0.6, "Vzz_axis": "along a", "isotope": "27Al", "quadrupole_coupling_size_MHz": 1.27, "highest_NQR_line_MHz": 0.361}}}, "ground_state": {"method": "r²SCAN", "program": "dft", "energy_above_hull_meV_per_atom": 9, "magnetic_order": "ferromagnetic"}, "notes_on_the_results": {"notes": ["By Löwdin's projections, Al's p orbital along the axis of Vzz holds 0.99 electrons, and the two across it 0.96 each on average. These counts move charge from anions to cations, so they compare only between sites with like neighbours, and to about 0.03 electron. In our tests an imbalance of under 0.2 electron followed the gradient poorly.", "At Ti1, Ti2, Ti3, Co1 and Co2, a coarser mesh of k-points may change the gradient by up to a quarter, or by 0.04 × 10²¹ V/m² where it is small.", "Where the asymmetry is near 1, Vzz's sign and axis say little."]}, "run_times": {"this_property": ["r²SCAN single point with electric field gradients, 2 runs (12 atoms, spin-polarised): 36 s (560 k-points) and 60 s (1,125 k-points) on 16 vCPUs (AMD EPYC).", "r²SCAN single point (12 atoms, 560 k-points, spin-polarised): 41 s on 16 vCPUs (AMD EPYC).", "Together these used 37 vCPU-minutes."]}}